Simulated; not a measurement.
{"material": "amorphous Ga₀.₈Ta₀.₂O₁.₇ on monolayer WS₂", "family": "amorphous insulators on monolayer channels", "design": {"channel": "WS2", "host": "Ga", "guest": "Ta", "share": 0.2, "nitrogen": 0}, "what": "one periodic stack of amorphous Ga₀.₈Ta₀.₂O₁.₇ and monolayer WS₂, with two interfaces", "formula": "Ga37Ta9W12H8O82S24", "method": "A stack is periodic, with one perfect trigonal prismatic sheet of 12 formula units between the two faces of a film of the insulator. The film was melted and quenched alone by the learned potential PET-MAD, with every mass set to 25 u, and four hydrogens on each face, which extra anions balance (two H₂O in an oxide). Restraints kept it within 21 Å, the anions apart, and each hydrogen on an anion near its face. That potential, with D3's dispersion, laid the sheet on the film and set the stack's height. Then r²SCAN+rVV10 relaxed its atoms for up to about eight steps at Γ, and r²SCAN at one other k-point lined up the sheet and the film's middle by the potentials at their atoms. The insulator's edges are medians over 6 cells of the glass alone, which PET-MAD quenched and r²SCAN relaxed. They are from PBE0 with 1/ε∞ of exact exchange, in one snapshot of PET-MAD's zero-point and 300 K vibrations. The sheet is cut from the 2H crystal, as r²SCAN+rVV10 relaxes that. Its edges are the free sheet's in HSE06, each moved as spin–orbit coupling moves r²SCAN's. The code is our DFT code, but for the crystal, the spin–orbit shifts and the glass's ε∞, which are VASP's.", "check_against_measurements": {"summary": "This method failed its check, against 20 barriers for holes by photoemission on MoS₂ and WS₂ of one or more layers. A change of insulator was 1.31 eV off (root mean square), where 0.5 was allowed and predicting no change gives 1.28. The values were 1.0 eV off, and the worst, one each of TiO₂ and ZnO, 2.5 eV. Three changes of channel on silica were 0.95 eV off, against 0.57. Six conduction edges by internal photoemission were from 0.4 eV too low to 1.4 eV too high. These figures are from before hydrogen was tethered to the anions in the melt. The channel's gap, which the barrier for electrons subtracts, is unchecked, as are the density, the permittivity and the bonds.", "properties": {}}, "caveats": ["The barriers rest on the dipoles of the film's faces, which the potential and the assumed amount of hydrogen set, and the standard errors leave that out. The potential feels no long-range field, and nothing keeps a film unpolarised. So a stack's barriers are for the film's middle, between faces whose own can differ by 2 eV. An insulator that is grown on a sheet may meet it quite differently, and its screening of the sheet's gap isn't included.", "A stack has a gap if r²SCAN gives it over 0.3 eV at its one k-point. The others are averaged in, and the mean is unsound if they are the majority.", "By our own rule, a cell is partly crystallised if its cations' strongest Bragg peak is over half a perfect crystal's. Glassy ones have 0.15 to 0.4 of it, and some lie between.", "The hybrid's gaps of these glasses can miss those of real films by about 2 eV either way. Silica's is 9.9 eV against a measured 8.9 (Afanas'ev and Stesmans, 2000).", "The quick quench leaves defects in some films, such as molecules of water, or silicon with under four anions."], "this_stack": {"electron_barrier_ev": 0.115, "hole_barrier_ev": 3.275, "r2scan_gap_at_one_k_point_ev": 1.937}, "mean_of_all_stacks": {"electron_barrier_ev": 0.358, "hole_barrier_ev": 3.028, "percent_with_a_gap": 100.0}, "partly_crystallised": false, "strongest_bragg_peak_of_the_cations": 0.223, "closest_pair_across_without_hydrogen": {"atoms": "S–O", "angstrom": 2.8}, "hydrogens_on_no_anion": 0, "oxygens_with_two_or_more_hydrogens": 1, "quench_ps": 15.3, "structure_from_learned_potential": {"lattice_angstrom": [[10.97, 0.0, 0.0], [-5.485, 9.5, 0.0], [0.0, 0.0, 24.852]], "sites_fractional": [["W", 0.1763, 0.6611, 0.0577], ["S", 0.8428, 0.3281, 0.995], ["S", 0.8423, 0.3255, 0.121], ["W", 0.3431, 0.9942, 0.0569], ["S", 0.0092, 0.6602, 0.9953], ["S", 0.011, 0.6625, 0.1213], ["W", 0.1762, 0.1608, 0.0571], ["S", 0.8428, 0.8261, 0.9948], ["S", 0.8414, 0.8266, 0.1197], ["W", 0.3431, 0.4936, 0.0572], ["S", 0.0097, 0.161, 0.994], ["S", 0.0093, 0.1611, 0.1193], ["W", 0.5096, 0.8272, 0.0571], ["S", 0.1765, 0.4948, 0.9946], ["S", 0.1772, 0.4944, 0.1204], ["W", 0.5101, 0.3278, 0.057], ["S", 0.1756, 0.9935, 0.9943], ["S", 0.1773, 0.995, 0.1197], ["W", 0.676, 0.6597, 0.0573], ["S", 0.343, 0.3273, 0.9944], ["S", 0.3435, 0.3272, 0.1199], ["W", 0.8432, 0.9938, 0.0569], ["S", 0.5098, 0.6602, 0.9942], ["S", 0.5096, 0.6608, 0.1199], ["W", 0.6761, 0.1605, 0.0574], ["S", 0.3426, 0.8269, 0.9944], ["S", 0.344, 0.8289, 0.1201], ["W", 0.8441, 0.4942, 0.0588], ["S", 0.5098, 0.1612, 0.9942], ["S", 0.5088, 0.1614, 0.1195], ["W", 0.0096, 0.8272, 0.0577], ["S", 0.6798, 0.4944, 0.9955], ["S", 0.6752, 0.4938, 0.1207], ["W", 0.0096, 0.3279, 0.0574], ["S", 0.6763, 0.9943, 0.9944], ["S", 0.6771, 0.9933, 0.1195], ["O", 0.8419, 0.4034, 0.7643], ["O", 0.2674, 0.6388, 0.709], ["O", 0.1493, 0.5906, 0.5966], ["O", 0.9914, 0.9933, 0.2122], ["O", 0.1718, 0.6513, 0.3646], ["O", 0.6237, 0.2423, 0.3215], ["O", 0.0458, 0.2823, 0.5826], ["Ga", 0.5615, 0.7655, 0.8255], ["Ga", 0.5974, 0.5485, 0.7534], ["O", 0.6198, 0.929, 0.8637], ["Ta", 0.2272, 0.67, 0.4551], ["O", 0.9024, 0.2048, 0.4728], ["O", 0.5347, 0.4275, 0.8969], ["O", 0.574, 0.6141, 0.5085], ["Ga", 0.1083, 0.5784, 0.6667], ["O", 0.4823, 0.1825, 0.7149], ["Ga", 0.8608, 0.2552, 0.7317], ["Ga", 0.2342, 0.9939, 0.5586], ["O", 0.6806, 0.2853, 0.4812], ["O", 0.1566, 0.8023, 0.8824], ["O", 0.8423, 0.5845, 0.4824], ["Ga", 0.9584, 0.5683, 0.7993], ["O", 0.3527, 0.3398, 0.3466], ["O", 0.0999, 0.0661, 0.3199], ["Ga", 0.8936, 0.286, 0.6254], ["O", 0.3442, 0.5694, 0.4259], ["O", 0.8631, 0.3293, 0.3861], ["O", 0.9769, 0.745, 0.78], ["O", 0.4165, 0.3323, 0.4618], ["Ga", 0.6734, 0.4284, 0.3048], ["Ga", 0.6092, 0.486, 0.6184], ["Ga", 0.3386, 0.0821, 0.7643], ["O", 0.8621, 0.5229, 0.2887], ["Ga", 0.7716, 0.6094, 0.4165], ["Ga", 0.6509, 0.979, 0.603], ["Ga", 0.7443, 0.8633, 0.3639], ["O", 0.684, 0.8258, 0.6965], ["O", 0.2932, 0.0613, 0.3896], ["O", 0.3733, 0.923, 0.3063], ["Ga", 0.3965, 0.0087, 0.4337], ["Ta", 0.4883, 0.7448, 0.6935], ["Ga", 0.4259, 0.0288, 0.6696], ["Ga", 0.5245, 0.1725, 0.5452], ["O", 0.1646, 0.066, 0.7635], ["O", 0.7838, 0.6169, 0.5892], ["O", 0.4128, 0.0395, 0.8221], ["Ga", 0.7013, 0.1074, 0.4782], ["Ga", 0.7698, 0.4373, 0.5306], ["O", 0.4493, 0.566, 0.7312], ["Ta", 0.712, 0.8057, 0.5013], ["O", 0.42, 0.4066, 0.6141], ["O", 0.6313, 0.0831, 0.5494], ["Ta", 0.2793, 0.5626, 0.7816], ["O", 0.0909, 0.8354, 0.2909], ["O", 0.152, 0.2709, 0.4205], ["O", 0.6943, 0.8589, 0.5708], ["Ga", 0.2741, 0.446, 0.3696], ["Ta", 0.5978, 0.0774, 0.8342], ["O", 0.9163, 0.8964, 0.8763], ["O", 0.2747, 0.4467, 0.5377], ["O", 0.3573, 0.1396, 0.2672], ["O", 0.822, 0.0875, 0.6363], ["O", 0.1299, 0.5832, 0.8087], ["O", 0.2313, 0.3352, 0.241], ["O", 0.5902, 0.3933, 0.7857], ["Ga", 0.0782, 0.8589, 0.7226], ["O", 0.3474, 0.7273, 0.513], ["Ga", 0.68, 0.2856, 0.3997], ["O", 0.4473, 0.6702, 0.624], ["O", 0.0804, 0.4914, 0.4707], ["O", 0.6734, 0.247, 0.8711], ["Ga", 0.3137, 0.6166, 0.573], ["O", 0.7105, 0.7353, 0.4179], ["Ga", 0.184, 0.4553, 0.2702], ["O", 0.9325, 0.1245, 0.7373], ["Ga", 0.6579, 0.4058, 0.8559], ["O", 0.9657, 0.8927, 0.6724], ["O", 0.3684, 0.0515, 0.5017], ["Ta", 0.0228, 0.654, 0.3236], ["O", 0.9434, 0.6862, 0.3816], ["Ga", 0.1285, 0.2049, 0.7388], ["O", 0.6658, 0.4448, 0.3813], ["O", 0.1463, 0.7847, 0.466], ["Ta", 0.9653, 0.2375, 0.3959], ["O", 0.6944, 0.1221, 0.7716], ["O", 0.1742, 0.2256, 0.6675], ["Ta", 0.3907, 0.7781, 0.3408], ["Ga", 0.3798, 0.3266, 0.2712], ["O", 0.39, 0.066, 0.6025], ["Ga", 0.86, 0.7446, 0.8356], ["O", 0.584, 0.0568, 0.2215], ["Ta", 0.2285, 0.2911, 0.5981], ["O", 0.0116, 0.3858, 0.6837], ["O", 0.2703, 0.927, 0.7149], ["O", 0.884, 0.38, 0.5634], ["O", 0.398, 0.6001, 0.8423], ["Ga", 0.5109, 0.1071, 0.2748], ["Ga", 0.241, 0.0088, 0.3172], ["Ga", 0.961, 0.9147, 0.2768], ["O", 0.0752, 0.8234, 0.5695], ["O", 0.861, 0.0581, 0.3715], ["O", 0.8039, 0.7987, 0.3088], ["Ga", 0.4048, 0.4843, 0.482], ["O", 0.5613, 0.4403, 0.2563], ["O", 0.8386, 0.5673, 0.8547], ["O", 0.7396, 0.2584, 0.6739], ["O", 0.0236, 0.6879, 0.6781], ["Ga", 0.9901, 0.7603, 0.5018], ["O", 0.5774, 0.8475, 0.341], ["O", 0.095, 0.3623, 0.3356], ["O", 0.5839, 0.0945, 0.4168], ["O", 0.6724, 0.9285, 0.4646], ["O", 0.4634, 0.7924, 0.7695], ["Ga", 0.6676, 0.3429, 0.7215], ["Ga", 0.859, 0.9813, 0.6849], ["Ga", 0.2972, 0.2284, 0.4101], ["O", 0.9056, 0.8648, 0.4961], ["O", 0.6846, 0.7004, 0.8036], ["O", 0.3797, 0.838, 0.4125], ["O", 0.3418, 0.5932, 0.3108], ["Ga", 0.0133, 0.3553, 0.5218], ["O", 0.664, 0.501, 0.691], ["O", 0.6126, 0.3487, 0.5744], ["O", 0.1984, 0.1383, 0.5582], ["O", 0.1143, 0.5736, 0.2549], ["Ga", 0.939, 0.7412, 0.6257], ["O", 0.5154, 0.9276, 0.6582], ["O", 0.1929, 0.3683, 0.7764], ["H", 0.1256, 0.1563, 0.3037], ["H", 0.6844, 0.1171, 0.2198], ["H", 0.0739, 0.086, 0.2129], ["H", 0.0569, 0.5518, 0.2228], ["H", 0.4765, 0.453, 0.876], ["H", 0.1814, 0.735, 0.8689], ["H", 0.8464, 0.9251, 0.8778], ["H", 0.2282, 0.8909, 0.8678]]}, "structure_after_r2scan": {"lattice_angstrom": [[10.97, 0.0, 0.0], [-5.485, 9.5, 0.0], [0.0, 0.0, 24.852]], "sites_fractional": [["W", 0.1996, 0.6523, 0.0587], ["S", 0.8654, 0.3189, 0.9953], ["S", 0.866, 0.3177, 0.1219], ["W", 0.3653, 0.985, 0.0587], ["S", 0.0321, 0.6513, 0.9958], ["S", 0.0329, 0.6518, 0.1223], ["W", 0.1993, 0.1522, 0.0586], ["S", 0.8658, 0.8171, 0.9953], ["S", 0.8642, 0.8171, 0.1213], ["W", 0.366, 0.4851, 0.0586], ["S", 0.0329, 0.1522, 0.9949], ["S", 0.0323, 0.1537, 0.1203], ["W", 0.5325, 0.8184, 0.0586], ["S", 0.1999, 0.4863, 0.9952], ["S", 0.199, 0.4851, 0.1218], ["W", 0.5325, 0.3189, 0.0581], ["S", 0.1986, 0.985, 0.9956], ["S", 0.1989, 0.9854, 0.122], ["W", 0.6989, 0.651, 0.0583], ["S", 0.3651, 0.3182, 0.9954], ["S", 0.3666, 0.3186, 0.1217], ["W", 0.8662, 0.9848, 0.0581], ["S", 0.5324, 0.6519, 0.9952], ["S", 0.5327, 0.6516, 0.1217], ["W", 0.699, 0.1517, 0.0585], ["S", 0.3659, 0.8188, 0.9954], ["S", 0.3663, 0.8189, 0.122], ["W", 0.8661, 0.4849, 0.0592], ["S", 0.5317, 0.1509, 0.9953], ["S", 0.5322, 0.153, 0.1212], ["W", 0.0322, 0.8182, 0.0588], ["S", 0.7014, 0.4849, 0.9957], ["S", 0.6986, 0.4848, 0.1219], ["W", 0.0327, 0.3193, 0.058], ["S", 0.6993, 0.9851, 0.9953], ["S", 0.7004, 0.985, 0.1213], ["O", 0.8399, 0.4145, 0.7626], ["O", 0.2643, 0.6465, 0.7082], ["O", 0.1446, 0.5958, 0.5961], ["O", 0.9843, 0.998, 0.2149], ["O", 0.1648, 0.6477, 0.3647], ["O", 0.6141, 0.2386, 0.3206], ["O", 0.042, 0.2857, 0.5827], ["Ga", 0.5587, 0.7761, 0.8255], ["Ga", 0.5966, 0.5587, 0.7535], ["O", 0.6157, 0.9393, 0.8634], ["Ta", 0.2174, 0.665, 0.454], ["O", 0.8925, 0.1993, 0.4726], ["O", 0.547, 0.4565, 0.8983], ["O", 0.5658, 0.613, 0.5093], ["Ga", 0.1041, 0.5853, 0.6663], ["O", 0.479, 0.1909, 0.715], ["Ga", 0.8561, 0.2641, 0.7315], ["Ga", 0.2303, 0.9956, 0.5587], ["O", 0.6719, 0.2826, 0.4796], ["O", 0.1312, 0.8166, 0.8772], ["O", 0.8361, 0.5849, 0.4824], ["Ga", 0.9545, 0.5793, 0.798], ["O", 0.3435, 0.3333, 0.3461], ["O", 0.0918, 0.059, 0.3224], ["Ga", 0.8886, 0.2903, 0.6251], ["O", 0.3366, 0.5661, 0.4249], ["O", 0.8552, 0.3259, 0.3852], ["O", 0.9676, 0.7526, 0.7772], ["O", 0.4082, 0.3298, 0.4618], ["Ga", 0.6635, 0.4252, 0.3041], ["Ga", 0.6055, 0.4917, 0.6171], ["Ga", 0.3347, 0.0899, 0.7645], ["O", 0.8518, 0.52, 0.2883], ["Ga", 0.766, 0.6065, 0.4155], ["Ga", 0.6444, 0.9801, 0.6021], ["Ga", 0.7364, 0.859, 0.3643], ["O", 0.6811, 0.8344, 0.695], ["O", 0.2868, 0.0575, 0.3897], ["O", 0.3628, 0.9172, 0.3071], ["Ga", 0.3876, 0.0024, 0.4336], ["Ta", 0.4846, 0.7501, 0.693], ["Ga", 0.4245, 0.0372, 0.67], ["Ga", 0.5188, 0.1755, 0.5444], ["O", 0.1609, 0.0746, 0.7627], ["O", 0.7779, 0.6287, 0.5893], ["O", 0.4117, 0.0522, 0.8223], ["Ga", 0.6917, 0.1028, 0.4773], ["Ga", 0.7638, 0.4336, 0.5278], ["O", 0.4473, 0.5737, 0.7306], ["Ta", 0.7056, 0.8036, 0.5011], ["O", 0.4157, 0.4084, 0.6135], ["O", 0.622, 0.0818, 0.5482], ["Ta", 0.2747, 0.5725, 0.7814], ["O", 0.081, 0.8296, 0.2903], ["O", 0.1436, 0.2668, 0.4202], ["O", 0.6906, 0.8618, 0.5699], ["Ga", 0.2665, 0.4414, 0.3686], ["Ta", 0.5959, 0.0898, 0.835], ["O", 0.9196, 0.9162, 0.8718], ["O", 0.2698, 0.4475, 0.5373], ["O", 0.3501, 0.1339, 0.2676], ["O", 0.8165, 0.0921, 0.6344], ["O", 0.1262, 0.595, 0.8076], ["O", 0.2199, 0.3267, 0.241], ["O", 0.5891, 0.4036, 0.7861], ["Ga", 0.0754, 0.8685, 0.7221], ["O", 0.3383, 0.7233, 0.5116], ["Ga", 0.6708, 0.2799, 0.3975], ["O", 0.4431, 0.6762, 0.6231], ["O", 0.0716, 0.4842, 0.4687], ["O", 0.6737, 0.2604, 0.8711], ["Ga", 0.3075, 0.6168, 0.5726], ["O", 0.703, 0.7308, 0.4182], ["Ga", 0.176, 0.4502, 0.2692], ["O", 0.9279, 0.1334, 0.736], ["Ga", 0.6581, 0.4188, 0.8568], ["O", 0.9636, 0.9024, 0.6714], ["O", 0.3621, 0.0495, 0.5015], ["Ta", 0.0144, 0.6481, 0.3226], ["O", 0.9374, 0.681, 0.3813], ["Ga", 0.124, 0.2133, 0.7387], ["O", 0.6582, 0.4414, 0.3809], ["O", 0.1377, 0.7807, 0.4658], ["Ta", 0.9574, 0.2338, 0.3955], ["O", 0.6906, 0.1338, 0.7719], ["O", 0.1686, 0.2289, 0.6671], ["Ta", 0.3826, 0.7724, 0.3405], ["Ga", 0.3692, 0.3185, 0.2701], ["O", 0.3864, 0.073, 0.6027], ["Ga", 0.8597, 0.7572, 0.8355], ["O", 0.5721, 0.0287, 0.2274], ["Ta", 0.2241, 0.2926, 0.5976], ["O", 0.0073, 0.3926, 0.6826], ["O", 0.2676, 0.9353, 0.715], ["O", 0.8779, 0.3793, 0.5618], ["O", 0.3945, 0.6104, 0.8414], ["Ga", 0.5026, 0.099, 0.2744], ["Ga", 0.2326, 0.0021, 0.3173], ["Ga", 0.9531, 0.9105, 0.2774], ["O", 0.0694, 0.8272, 0.5692], ["O", 0.8509, 0.0545, 0.3716], ["O", 0.7973, 0.7931, 0.3103], ["Ga", 0.3982, 0.4833, 0.4811], ["O", 0.5505, 0.4368, 0.2561], ["O", 0.8381, 0.5794, 0.8538], ["O", 0.7352, 0.265, 0.6734], ["O", 0.0218, 0.6968, 0.6771], ["Ga", 0.9838, 0.7611, 0.5019], ["O", 0.5689, 0.8416, 0.3417], ["O", 0.0864, 0.3568, 0.3349], ["O", 0.5751, 0.0894, 0.4161], ["O", 0.6633, 0.924, 0.464], ["O", 0.4592, 0.7999, 0.7685], ["Ga", 0.6635, 0.3512, 0.7217], ["Ga", 0.8559, 0.9898, 0.6839], ["Ga", 0.2893, 0.2239, 0.4099], ["O", 0.9, 0.8658, 0.4951], ["O", 0.6819, 0.7107, 0.8035], ["O", 0.3721, 0.8324, 0.4124], ["O", 0.3335, 0.587, 0.3105], ["Ga", 0.0049, 0.3502, 0.5207], ["O", 0.6588, 0.5073, 0.6902], ["O", 0.6092, 0.354, 0.5727], ["O", 0.1938, 0.1397, 0.5577], ["O", 0.1068, 0.5702, 0.256], ["Ga", 0.9335, 0.7487, 0.626], ["O", 0.5103, 0.933, 0.6575], ["O", 0.1886, 0.378, 0.7751], ["H", 0.1162, 0.1508, 0.3079], ["H", 0.6688, 0.0912, 0.2176], ["H", 0.0618, 0.094, 0.2172], ["H", 0.0614, 0.5618, 0.2216], ["H", 0.4751, 0.464, 0.8785], ["H", 0.1764, 0.7646, 0.8656], ["H", 0.8459, 0.9364, 0.8808], ["H", 0.2038, 0.9144, 0.8743]]}, "definitions": "The barrier for holes is the channel's valence edge less the insulator's, and that for electrons is the insulator's conduction edge less the channel's. By our own rule, the glass's valence edge passes over one filled level for every 20 anions, which in oxides usually puts it 0.2 to 0.7 eV under the highest, and with nitrogen can put it further. Its conduction edge passes over up to as many empty levels that are spread over fewer than ten atoms.", "run_times": ["r²SCAN and HSE06 on the channel in our DFT code, 2 runs (3 to 12 atoms): 22 to 28 s each on 16 vCPUs (AMD EPYC, Intel Xeon).", "melt, quench and vibrations of the glass with PET-MAD, 6 runs (119 atoms): 1,304 to 4,100 s each on 4 vCPUs (AMD EPYC, Intel Xeon).", "r²SCAN relaxation of the glass in our DFT code, 6 runs (119 atoms): 457 to 924 s each on 16 vCPUs (AMD EPYC, Intel Xeon).", "levels of the glass in our DFT code, once with HSE06 and twice with dielectric-dependent PBE0, 6 runs (119 atoms): 410 to 1,255 s each on 16 vCPUs (AMD EPYC, Intel Xeon).", "melt and quench of the film with PET-MAD, 16 runs (136 atoms): 1,053 to 2,653 s each on 4 vCPUs (AMD EPYC, Intel Xeon).", "relaxation of the sheet on the film with PET-MAD and D3, 16 runs (172 atoms): 337 to 1,108 s each on 4 vCPUs (AMD EPYC, Intel Xeon).", "r²SCAN+rVV10 relaxation of the stack in our DFT code, 16 runs (172 atoms): 67 to 192 s each on 16 vCPUs (AMD EPYC, Intel Xeon)."]}